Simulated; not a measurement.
{"formula": "Cu2WSe4", "space_group": "P-42m", "property": "spin–orbit splittings at the band edges", "method": {"name": "r²SCAN with spin–orbit coupling", "program": "dft", "known_error": "In our tests on 11 semiconductors with no atom heavier than tellurium, r²SCAN's split-off energies were typically 5% under the measured ones (in Carrier and Wei, arXiv:cond-mat/0403409), while its gaps are usually too narrow, and its spin splittings have had only one test against measurement (Sakano et al., arXiv:1205.3005)."}, "notes": ["The bands, and so the gap, were made self-consistent with spin–orbit coupling, with no atom moved.", "Coordinates of k are in the reciprocal axes of the conventional cell.", "The remaining notes are on the crystal's structure and ground state.", "r²SCAN+rVV10 puts Cu's and Ag's filled d levels too high, so such a compound's gap is typically 0.6 to 1.1 eV too narrow, and can close."], "caution": "The crystal's structure or ground state is in some doubt; see the notes after the results.", "values": {"r²SCAN_gap_without_the_coupling_eV": 1.1, "r²SCAN_gap_with_the_coupling_eV": 1.06, "valence_top_at": "near k = (0.5, 0.48, 0.5)", "conduction_bottom_at": "near k = (0.5, 0.04, 0)", "valence_split_off_energy_eV": 0.1, "valence_spin_splitting_meV": 14, "valence_spin_splitting_coefficient_α_eV_Å": 0.22, "conduction_spin_splitting_meV": 34, "conduction_spin_splitting_coefficient_α_eV_Å": 0.43}, "structure": {"cell": {"a": 5.511, "c": 5.514}, "sites": [["Cu", "2e", 0.5, 0, 0], ["W", "1a", 0, 0, 0], ["Se", "4n", 0.2433, 0.2433, 0.2559]], "relaxed_in": "r²SCAN+rVV10", "starting_structure": "a calculated one from the Alexandria database"}, "ground_state": {"method": "r²SCAN+rVV10", "program": "dft", "energy_above_hull_meV_per_atom": 14, "magnetic_order": "none"}, "notes_on_the_results": {"notes": ["Without the coupling, the valence edge at A has three levels within 7.9 meV. With it, the second pair of levels there lies 6.5 meV lower than the first, and the third 104 meV lower. That fits one threefold level which the crystal field has split, with a split-off energy of 100 meV, though the levels' orbitals weren't examined.", "Without the coupling, the conduction edge isn't a threefold level that lies clear of the other bands, so it gets no split-off energy.", "Spins at the valence edge: the next level's spin isn't opposed to the edge's. The edge and the nearest level with an opposed spin lie 14 meV apart. The edge lies 0.024 Å⁻¹ from A, where time reversal makes them meet, and 4.3 meV higher than the band there. Near A they part by 2αk, with a linear coefficient α of 0.22 eV Å across [0 0 1] and next to nothing along it. The spins turn the opposite way to k as k goes round the point, in Dresselhaus's pattern. Their component along any one axis makes up at most 50% of their squared length, with each direction of k weighted by its splitting squared. Rashba's pattern makes up 0% of the spins' squared length, with the same weights.", "Spins at the conduction edge: the band's two branches lie 34 meV apart. The edge lies 0.048 Å⁻¹ from X, where time reversal makes them meet, and 8.1 meV lower than the band there. Near X they part by 2αk, with a linear coefficient α of 0.43 eV Å along [0 0 1], 0.36 along [0 1 0], and next to nothing at right angles to both. The spins turn the opposite way to k as k goes round the point, in Dresselhaus's pattern. Their component along any one axis makes up at most 59% of their squared length, with each direction of k weighted by its splitting squared. Rashba's pattern makes up 0% of the spins' squared length, with the same weights.", "The remaining notes are on the crystal's structure and ground state.", "Another structure of this formula, one from the Materials Project in space group I-42m, lies 8 meV per atom below the crystal."]}, "run_times": {"this_property": ["r²SCAN single point, 2 runs (7 atoms): 7 s (48 k-points) and 16 s (250 k-points) on 4 vCPUs (AMD EPYC).", "r²SCAN single point with band energies, 2 runs (7 atoms, 48 k-points): 15 s (bands at 59 k-points) and 19 s (bands at 22 k-points) on 4 vCPUs (AMD EPYC).", "r²SCAN+SOC single point with band energies (7 atoms, 48 k-points, with a search for the band edges over many further k-points): 31 s on 16 vCPUs (AMD EPYC).", "Together these used 12 vCPU-minutes."]}}